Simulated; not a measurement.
{"formula": "BaZnAsF", "space_group": "P4/nmm", "property": "doping limits", "method": {"name": "r²SCAN supercells of the charged native defects, at one k-point, corrected for their size, and set against HSE06's band edges", "program": "VASP 6.6.1, with our DFT code for the band edges and the permittivity, and pydefect 0.10.1 for the correction", "known_error": "Where two crystals' limits differed by 0.75 eV or more, the one with the lower value had reached the higher measured carrier density in 26 of 26 p-type pairs, mostly against three oxides, and 36 of 47 n-type ones, and in wide gaps the limits can be too hopeful by 0.7 eV or more."}, "notes": ["The limits are from vacancies of Ba, Zn, As and F; interstitial Ba, Zn, As and F; the antisites F on As, F on Ba, F on Zn, As on Ba, As on Zn, Ba on F, Ba on As, Zn on F, Zn on As and As on F. Net charges are in brackets, with any spin. With its electrons paired, each is taken at its usual charges, or, if it has none, at growing charges of both signs, up to one that is too great for it, and beyond 4 only as far as its ions' full charges lead. Unpaired electrons are tried where one of those states has a level for them. A listed state needn't be the defect's stable one anywhere in the gap, and at a high charge may include carriers that the host traps beside it. The supercell has 48 atoms, and its images lie 9.5 Å apart. There, at one mean-value k-point, away from Γ, VASP relaxed 131 defect structures with PBEsol, and then, with r²SCAN, each defect's best at each charge that it held. A relaxation stops, often at its first step in the second functional, once it is predicted to gain under 4 meV more in the first or 8 meV in the second, and that gain is counted. One that runs out of steps may have up to 50 meV left. The size correction (after Kumagai and Oba) uses a static permittivity of 13.5 to 17.8 by axis.", "A limit is the Fermi level at which the first of these native defects costs nothing, and says nothing of whether a dopant dissolves or is shallow. The growth may be as rich in F as the element is at 0 K, and isn't limited by the hot gas."], "values": {"host_band_gap_eV": 1.01, "p_type_limit_above_valence_band_eV": null, "n_type_limit_below_conduction_band_eV": -0.35, "growth_for_these_limits": "the best for each doping"}, "structure": {"origin_choice": 2, "cell": {"a": 4.234, "c": 9.566}, "sites": [["Ba", "2c", 0.25, 0.25, 0.3366], ["Zn", "2a", 0.75, 0.25, 0], ["As", "2c", 0.25, 0.25, 0.8455], ["F", "2b", 0.75, 0.25, 0.5]], "relaxed_in": "r²SCAN", "starting_structure": "a calculated one from the Materials Project"}, "ground_state": {"method": "r²SCAN", "program": "our DFT code", "energy_above_hull_meV_per_atom": 0, "magnetic_order": "none"}, "notes_on_the_results": {"notes": ["Aligned by the mean electrostatic potential, HSE06's valence-band top lies 0.23 eV below r²SCAN's, and its conduction-band bottom 0.19 eV above r²SCAN's, whose gap is 0.59 eV with the supercell's settings. The chemical potentials are bounded by the crystal's competing phases, calculated in our DFT code with r²SCAN at 0 K. Any lower form of its own formula is ignored.", "p-type limit: not settled, since a calculation gave no energy for interstitial F (+), which might pin first. The structures that did settle put it at −0.67 eV or more, counted from the valence-band top into the gap. Only with the Fermi level at that value would the F vacancy (+) and the As vacancy (3+) cost nothing. This is with chemical potentials, counted from the elements at 0 K, of −3.48 eV for Ba, −0.25 eV for Zn, −0.21 eV for As and −4.54 eV for F, in equilibrium with solid BaF₂ from the Materials Project and solid ZnAs₂ from the Materials Project.", "In that growth, with the Fermi level at the valence-band top, the formation energies, in the order in which the donors would pin it, are 0.67 eV for the F vacancy (+), 2.00 eV for the As vacancy (3+), 1.51 eV for F on As (2+), 2.77 eV for Zn on As (3+), 1.97 eV for the As vacancy (2+, spin 1/2), 3.07 eV for Zn on F (3+), 3.22 eV for interstitial As (3+), 2.19 eV for interstitial Zn (2+), 2.20 eV for Zn on As (2+, spin 1/2), 6.99 eV for Ba on As (5+), 1.42 eV for As on Zn (+), 3.26 eV for interstitial As (2+, spin 1/2), 6.55 eV for Ba on As (4+, spin 1/2), 5.30 eV for Ba on F (3+), 1.96 eV for the As vacancy (+), 6.14 eV for Ba on As (3+), 2.22 eV for F on As (+, spin 1/2), 2.27 eV for Zn on As (+), 2.68 eV for interstitial Zn (+, spin 1/2), 5.83 eV for interstitial Ba (2+), 2.97 eV for As on Ba (+), 3.04 eV for interstitial As (+), 6.44 eV for Ba on As (2+, spin 1/2), 3.29 eV for Zn on F (+) and 7.07 eV for Ba on As (+). Where a defect costs more at a greater charge, by these energies it never takes that charge with the Fermi level in the gap. Around the F vacancy (+), its 4 nearest Ba (at first 2.63 Å away) move about 0.15 Å outwards, and its 4 nearest F (at first 2.99 Å away) move about 0.15 Å inwards.", "n-type limit: −0.35 eV, counted from the conduction-band bottom into the gap, and so inside the band. Only with the Fermi level there would the Zn vacancy (2−) cost nothing. This is in the growth that favours n-type doping most, with chemical potentials, counted from the elements at 0 K, of −3.03 eV for Ba, 0.00 eV for Zn, −0.59 eV for As and −4.86 eV for F, in equilibrium with elemental Zn, solid BaZn₂As₂ from the Materials Project and solid BaZn₁₃ from the Materials Project.", "In that growth, with the Fermi level at the conduction-band bottom, the formation energies, in the order in which the acceptors would pin it, are 0.70 eV for the Zn vacancy (2−), 1.10 eV for the Ba vacancy (2−), 2.91 eV for F on Ba (3−), 3.32 eV for F on Zn (3−), 3.53 eV for Zn on As (3−), 3.92 eV for As on Ba (3−), 4.00 eV for the As vacancy (3−), 2.78 eV for Zn on As (2−, spin 1/2), 1.51 eV for interstitial F (−), 3.35 eV for the As vacancy (2−, spin 1/2), 3.51 eV for F on Zn (2−, spin 1/2), 3.74 eV for As on Ba (2−, spin 1/2), 2.45 eV for Zn on As (−), 5.07 eV for As on F (2−), 2.69 eV for the As vacancy (−), 9.95 eV for Ba on As (3−), 3.37 eV for interstitial As (−), 3.43 eV for F on Zn (−), 3.65 eV for As on Ba (−), 3.90 eV for F on Ba (−), 8.69 eV for Ba on As (2−, spin 1/2), 4.63 eV for As on F (−, spin 1/2) and 7.60 eV for Ba on As (−). Where a defect costs more at a greater charge, by these energies it never takes that charge with the Fermi level in the gap. Around the Zn vacancy (2−), its 4 nearest As (at first 2.58 Å away) move about 0.05 Å outwards, and its 4 nearest Zn (at first 2.99 Å away) move about 0.2 Å inwards.", "F on Ba (+), F on Zn (+), As on Ba (3+), As on Ba (2+), As on Zn (3+), As on Zn (2+), Zn on As (5+), Zn on As (4+) and F on Ba (2−) are left out, since each doesn't hold that charge here, and takes electrons from the valence band or from distant atoms. Ba on F (+), the F vacancy (−), interstitial As (3−), interstitial As (2−), As on Ba (5−), As on Ba (4−), Ba on F (−) and Zn on F (−) are left out, since each doesn't hold that charge here, and gives electrons to the conduction band or to distant atoms. Whether a defect holds a charge was tested only in PBEsol or r²SCAN, so a state that is left out might be held with the Fermi level between r²SCAN's band edge and HSE06's. The n-type limit lies beyond r²SCAN's own band edge, so such a state could pin the Fermi level sooner. A hole or an electron in a wide orbital that is made of a band's own states is taken to move with that band's edge from r²SCAN to HSE06. The formation energies above include that change, which is 0.23 eV for interstitial As (2+, spin 1/2), 0.46 eV for Zn on As (3+), 0.23 eV for F on Zn (2−, spin 1/2), 0.38 eV for Ba on As (3−) and 0.19 eV for Ba on As (2−, spin 1/2).", "The remaining notes are on the crystal's structure and ground state.", "At its size, the gap in r²SCAN is typically 20 to 40% too narrow, by our tests, and can be under half the real one."]}, "run_times": {"this_property": ["Our DFT code, r²SCAN single point (8 atoms, 64 k-points): 8 s on 4 vCPUs (AMD EPYC).", "Our DFT code, HSE06 single point (8 atoms, 147 k-points): 38 s on 16 vCPUs (AMD EPYC).", "Our DFT code, r²SCAN single point with band energies (8 atoms, 147 k-points, bands at 4 k-points): 7 s on 4 vCPUs (AMD EPYC).", "Our DFT code, r²SCAN DFPT Γ-point phonons, permittivity and Born charges with their ground state (8 atoms, 256 k-points, further k-points of its own for the field's response): 78 s on 16 vCPUs (AMD EPYC).", "pydefect, finite-size charge corrections, 179 runs: 2 to 3 s each on 4 vCPUs, summing to 6.6 min.", "Its runs, timed or not, include those on the perfect crystal, and any on an element, but not those behind its hull of competing phases."]}}